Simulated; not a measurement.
{"formula": "C10H10N6O", "space_group": "C2/c", "property": "band gap", "method": {"name": "HSE06, without phonons or spin–orbit coupling, but for the values that name the coupling", "program": "dft", "known_error": "In our tests on crystals of molecules or rare-gas atoms, HSE06's gap was 2 to 4.6 eV narrower than our G₀W₀'s and 3.8 narrower than one measured band gap, though 0.3 above one edge of absorption."}, "notes": ["Coordinates of k are in the reciprocal axes of the conventional cell."], "structure": {"cell": {"a": 13.612, "b": 9.368, "c": 7.896, "beta": 100.22}, "sites": [["C", "8f", 0.0214, 0.1459, -0.0033], ["C", "8f", 0.0651, 0.1003, 0.4503], ["C", "8f", 0.0859, 0.045, 0.9478], ["C", "8f", 0.1871, 0.213, 0.8042], ["C", "8f", 0.2386, 0.4821, 0.0992], ["H", "8f", 0.0389, 0.2588, -0.0044], ["H", "8f", 0.0522, 0.4856, 0.2209], ["H", "8f", 0.1145, 0.1763, 0.4044], ["H", "8f", 0.13, 0.2941, 0.7758], ["H", "8f", 0.2243, 0.4168, 0.5345], ["O", "4e", 0, 0.5478, 0.25], ["N", "8f", 0.1737, 0.0904, 0.8905], ["N", "8f", 0.1765, 0.4097, 0.1748], ["N", "8f", 0.224, 0.2854, 0.2374]], "relaxed_in": "r²SCAN+rVV10", "starting_structure": "a measured one from the Crystallography Open Database"}, "values": {"band_gap_eV": 4.34, "gap_type": "direct", "valence_top_at": "zone-boundary point k = (1, 0, 0)", "conduction_bottom_at": "zone-boundary point k = (1, 0, 0)", "least_direct_gap_eV": 4.34, "band_gap_with_spin_orbit_eV": 4.34}, "ground_state": {"method": "r²SCAN+rVV10", "program": "dft", "energy_above_hull_meV_per_atom": 241, "band_gap_eV": 3.58, "magnetic_order": "none"}, "notes_on_the_results": {"notes": ["Spin–orbit coupling doesn't change the gap in r²SCAN on this structure, and so is taken not to change HSE06's.", "The remaining notes are on the crystal's structure and ground state.", "Its volume ends 7% smaller than in the measured structure from which it began. The calculation leaves out thermal and zero-point expansion."]}, "run_times": {"this_property": ["HSE06 single point with band energies (54 atoms, 12 k-points, bands at 3 k-points): 24 s on 16 vCPUs (AMD EPYC).", "r²SCAN single point, 2 runs (54 atoms): 6 s (24 k-points) and 14 s (80 k-points) on 16 vCPUs (AMD EPYC).", "r²SCAN single point with band energies, 2 runs (54 atoms, 24 k-points): 11 s (bands at 26 k-points) and 16 s (bands at 76 k-points) on 16 vCPUs (AMD EPYC).", "r²SCAN+SOC single point with band energies (54 atoms, 24 k-points, with a search for the band edges over many further k-points): 16 s on 16 vCPUs (AMD EPYC).", "Together these used 23 vCPU-minutes.", "Of these, the runs added for a study of the band edges with spin–orbit coupling (methods run: r²SCAN, r²SCAN+SOC) used 17 vCPU-minutes.", "A calculation may also rest on runs that weren't added for it."]}}